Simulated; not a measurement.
{"formula": "Zr2ZnGa", "space_group": "P2_1/m", "property": "plasma frequency and Fermi velocity", "method": {"name": "r²SCAN", "program": "The DFT code and BoltzTraP2 26.3.1", "known_error": "In our tests on 28 metals, its plasma frequencies missed the measured ones by 13% in the median and were mostly too high, most of all in the magnets Fe and FeSn, at 1.7 and 2.6 times the measured."}, "notes": ["BoltzTraP2 interpolated the bands from 2748 irreducible k-points. The sums over the Fermi surface are at 300 K, without spin–orbit coupling. The plasma frequency is Drude's, unscreened. All electrons are taken to have one mean free path λ, which isn't calculated. Correlations that make electrons heavier are left out."], "values": {"plasma_frequency_eV": 3.83, "rms_fermi_velocity_1e5_m_per_s": 3.71, "resistivity_times_mean_free_path_1e-16_ohm_m2": 13.5, "lowest_plasma_frequency_eV": 3.04, "highest_plasma_frequency_eV": 4.43, "resistivity_times_mean_free_path_along_best_axis_1e-16_ohm_m2": 10.6, "resistivity_times_mean_free_path_along_worst_axis_1e-16_ohm_m2": 21.3}, "structure": {"cell": {"a": 5.619, "b": 4.075, "c": 6.981, "beta": 108.17}, "sites": [["Zr", "2e", 0.1824, 0.25, 0.4175], ["Zr", "2e", 0.1904, 0.25, 0.9255], ["Zn", "2e", 0.644, 0.25, 0.7835], ["Ga", "2e", 0.6457, 0.25, 0.2886]], "relaxed_in": "r²SCAN", "starting_structure": "a calculated one from the Alexandria database"}, "ground_state": {"method": "r²SCAN", "program": "dft", "energy_above_hull_meV_per_atom": 45, "magnetic_order": "none"}, "notes_on_the_results": {"notes": ["The plasma frequency is 4.43 eV at 10° from c, 3.90 along b and 3.04 at 10° from the normal to the bc plane, with a root mean square of 3.83. On their own k-mesh, these sums have 0.78 states per eV and atom at the Fermi level.", "The resistivity times λ is 10.6 × 10⁻¹⁶ Ω m² at 7° from c, 12.3 along b and 21.3 at 7° from the normal to the bc plane, with a harmonic mean of 13.5."]}, "run_times": {"this_property": ["r²SCAN single point with band energies, 8 runs (8 atoms, 294 k-points): from 9 s (bands at 144 k-points) to 25 s (bands at 1,374 k-points) on 16 vCPUs (AMD EPYC), summing to 2.1 min.", "BoltzTraP2, band interpolation and Boltzmann transport, 4 runs (8 atoms): from 3 s (6 bands, 144 irreducible k-points) to 41 s (7 bands, 2,748 irreducible k-points) on 4 vCPUs (AMD EPYC), summing to 55 s.", "Together these used 37 vCPU-minutes."]}}